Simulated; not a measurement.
{"formula": "Sc5Ga2As", "space_group": "Amm2", "property": "relaxed structure and formation energy", "method": {"name": "r²SCAN", "program": "dft", "known_error": "On alloys and other crystals with few anions or none in our tests, it missed measured formation enthalpies by 0.05 eV per atom and volumes by 1.5% on average. Its competing phases and elements may have used any of our builds. Put on one zero, their energies agreed within 0.13 meV per atom in nine of ten, but about one magnetic run in fifty ended in another state."}, "notes": ["A learned potential took the relaxation's first steps, and DFT finished it. No distortion of lower symmetry was looked for, except any that an order of spins or orbitals brings, so the crystal may be unstable against one.", "The hull is built from a list of measured and predicted phases of these elements, in the same method. Most of those were relaxed by a learned potential and then loosely by DFT, which in a few left the potential's cell as it was.", "In our tests the cohesive energies of 22 transition metals missed by 0.4 eV per atom on average, and a compound carries its elements' errors in proportion.", "The states at the Fermi level are averaged over about 0.1 eV.", "A label such as Sc1 counts that element's sites, in the structure's order.", "Our list of phases has no other structure of this formula, so none was compared."], "values": {"formation_energy_eV_per_atom": -0.836, "energy_above_hull_meV_per_atom": 0, "cohesive_energy_eV_per_atom": 4.42, "band_gap_eV": 0.0, "states_at_fermi_level_per_eV_per_atom": 0.57, "unenhanced_sommerfeld_coefficient_mJ_per_K2_per_mol_of_atoms": 1.35, "density_g_per_cm3": 4.46, "volume_Å3_per_atom": 20.43, "magnetic_order": "none", "dimensions_of_bonding": 3, "is_polar": true, "nearest_neighbours_Å": {"Sc–As": 2.73, "Sc–Ga": 2.74}, "neighbours": {"Sc1": "5 Ga (2 at 2.75, 1 at 2.88 and 2 at 3.25 Å) and 10 Sc (2 at 3.30, 4 at 3.42 and 4 at 3.52 Å)", "Sc2": "2 As at 2.73 Å, 3 Ga (1 at 2.85 and 2 at 3.24 Å) and 10 Sc (2 at 3.32, 4 at 3.45 and 4 at 3.54 Å)", "Sc3": "3 Ga (1 at 2.74, 1 at 2.76 and 1 at 2.91 Å), 2 As at 3.22 Å and 10 Sc at 3.30 to 3.56 Å", "Sc4": "3 Ga (1 at 2.75 and 2 at 3.23 Å), 2 As at 2.75 and 2.93 Å and 10 Sc at 3.28 to 3.56 Å", "Sc5": "4 Ga (1 at 2.84, 2 at 2.85 and 1 at 2.87 Å), 2 As at 2.88 and 2.89 Å and 8 Sc (2 at 2.93 to 3.04 and 6 at 3.42 to 3.47 Å)", "Ga1 and Ga2": "9 Sc (7 at 2.75 to 2.88 and 2 at 3.24 to 3.25 Å)", "Ga3": "9 Sc at 2.74 to 3.23 Å", "As": "9 Sc at 2.73 to 3.22 Å"}, "shortest_distances_of_other_pairs_Å": {"Ga–Ga": 3.38}, "lowest_mixture_of_other_formulas": [{"formula": "Sc10Ga3As3", "space_group": "P-62m", "share_of_atoms": 0.667, "formation_energy_eV_per_atom": -0.943, "structure_is_by_analogy": true}, {"formula": "Sc3Ga2", "space_group": "I4/mcm", "share_of_atoms": 0.208, "formation_energy_eV_per_atom": -0.643, "structure_is_from": "the Materials Project"}, {"formula": "Sc2Ga", "space_group": "P6_3/mmc", "share_of_atoms": 0.125, "formation_energy_eV_per_atom": -0.543, "structure_is_by_analogy": true}], "energy_above_that_mixture_meV_per_atom": -5}, "structure": {"cell": {"a": 5.962, "b": 13.795, "c": 7.948}, "sites": [["Sc", "2a", 0, 0, 0], ["Sc", "2b", 0.5, 0, 0.4799], ["Sc", "4d", 0, 0.1197, 0.3596], ["Sc", "4e", 0.5, 0.1187, 0.116], ["Sc", "8f", 0.2454, 0.167, 0.7397], ["Ga", "2a", 0, 0, 0.6381], ["Ga", "2b", 0.5, 0, 0.8382], ["Ga", "4d", 0, 0.1977, 0.0429], ["As", "4e", 0.5, 0.196, 0.435]], "relaxed_in": "r²SCAN", "before_relaxation": {"source": "a guess, made by putting other elements into another crystal's structure, and relaxing or resizing it with learned potentials", "space_group": "Amm2", "cell": {"a": 6.032, "b": 13.766, "c": 7.922}, "sites": [["Sc", "2a", 0, 0, 0], ["Sc", "2b", 0.5, 0, 0.4755], ["Sc", "4d", 0, 0.1212, 0.3605], ["Sc", "4e", 0.5, 0.1191, 0.112], ["Sc", "8f", 0.2461, 0.1665, 0.738], ["Ga", "2a", 0, 0, 0.6367], ["Ga", "2b", 0.5, 0, 0.8342], ["Ga", "4d", 0, 0.1973, 0.042], ["As", "4e", 0.5, 0.1952, 0.432]]}}, "notes_on_the_results": {"notes": ["The formation energy is relative to hcp Sc (ferromagnetic in r²SCAN, unlike the real metal; the moments lower that metal by about 40 meV per Sc atom), α-Ga and black As (not its usual form).", "The relaxed crystal is itself among the listed phases, one built by analogy with a form of Er₅Ga₂As.", "No lower state came from starting with parallel or opposed spins."]}, "run_times": {"relaxation_and_ground_state": ["The learned potential PET-MAD, first guess at the structure, which DFT may not use (16 atoms): 11 s on 4 vCPUs (Intel Xeon).", "r²SCAN single point, 4 runs (16 atoms): from 23 s (120 k-points, light settings) to 67 s (36 k-points, spin-polarised) on 4 vCPUs (AMD EPYC), summing to 2.3 min.", "r²SCAN single point, 9 runs: from 21 s (16 atoms, 120 k-points, spin-polarised, light settings) to 57 s (32 atoms, 60 k-points, spin-polarised, light settings) on 16 vCPUs, summing to 5.2 min.", "r²SCAN relaxation (16 atoms, 120 k-points, 5 steps): 19 s on 16 vCPUs (AMD EPYC).", "r²SCAN single point with band energies (16 atoms, 175 k-points, bands at 147 k-points): 36 s on 16 vCPUs (AMD EPYC).", "Together these used 1.8 vCPU-hours."]}}